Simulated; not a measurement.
{"formula": "RhBi", "space_group": "P6_3/mmc", "property": "electric field gradients and quadrupole couplings", "method": {"name": "r²SCAN", "program": "dft", "known_error": "In our tests on 74 crystals, 83 quadrupole couplings of various elements lay typically 10% from the measured ones, and within 25% four times in five, though small ones can be far off."}, "notes": ["The gradients are for atoms at rest. Vzz is the tensor's principal value of largest size. A coupling is the size of eQVzz/h, for the isotope's tabulated quadrupole moment Q (Stone, IAEA, INDC(NDS)-0833, 2021, and for Bi arXiv:2503.19488). The gradients are calculated with harder PAW data than usual, which can change the gradients at elements other than Bi by about a tenth.", "Spin–orbit coupling is left out, which can move the gradients at and beside Bi. In our tests it moved some heavy elements' by next to nothing, and Bi's in Bi₂Se₃ by over half."], "caution": "Some of these results are doubtful; see the notes after them.", "values": {"sites": {"Rh": {"Vzz_1e21_V_per_m2": -3.96, "asymmetry": 0.0}, "Bi": {"Vzz_1e21_V_per_m2": 20.3, "asymmetry": 0.0, "Vzz_axis": "along c", "isotope": "209Bi", "quadrupole_coupling_size_MHz": 207, "highest_NQR_line_MHz": 34.6}}}, "structure": {"cell": {"a": 4.13, "c": 5.691}, "sites": [["Rh", "2a", 0, 0, 0], ["Bi", "2c", "1/3", "2/3", 0.25]], "relaxed_in": "r²SCAN", "starting_structure": "a measured one from the Crystallography Open Database"}, "ground_state": {"method": "r²SCAN", "program": "dft", "energy_above_hull_meV_per_atom": 0, "magnetic_order": "none"}, "notes_on_the_results": {"notes": ["By Löwdin's projections, Bi's p orbital along the axis of Vzz holds 1.00 electrons, and the two across it 1.06 each on average. These counts move charge from anions to cations, so they compare only between sites with like neighbours, and to about 0.03 electron. So small an imbalance says little about the gradient.", "At Rh, a coarser mesh of k-points may change the gradient by up to a quarter, or by 0.04 × 10²¹ V/m² where it is small."]}, "run_times": {"this_property": ["r²SCAN single point with electric field gradients (4 atoms, 14,580 k-points, 800 eV cutoff): 37 s on 16 vCPUs (Intel Xeon).", "r²SCAN single point with electric field gradients (4 atoms, 6,000 k-points, 800 eV cutoff): 37 s on 4 vCPUs (Intel Xeon).", "r²SCAN single point (4 atoms, 3,072 k-points): 22 s on 4 vCPUs (Intel Xeon).", "Together these used 14 vCPU-minutes."]}}